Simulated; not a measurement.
{"formula": "Mg4NF5", "space_group": "C2/m", "property": "electric field gradients and quadrupole couplings", "method": {"name": "r²SCAN", "program": "dft", "known_error": "In our tests on 74 crystals, 83 quadrupole couplings of various elements lay typically 10% from the measured ones, and within 25% four times in five, though small ones can be far off."}, "notes": ["The gradients are for atoms at rest. Vzz is the tensor's principal value of largest size. A coupling is the size of eQVzz/h, for the isotope's tabulated quadrupole moment Q (Stone, IAEA, INDC(NDS)-0833, 2021). A site's number counts its element's sites in the structure's order.", "The remaining notes are on the crystal's structure and ground state.", "The gap of a halide in r²SCAN is typically 25 to 35% too narrow, by our tests."], "caution": "Some of these results are doubtful; see the notes after them.", "values": {"sites": {"Mg1": {"Vzz_1e21_V_per_m2": -2.0, "asymmetry": 0.51, "isotope": "25Mg", "quadrupole_coupling_size_MHz": 9.64, "highest_NQR_line_MHz": 2.76}, "Mg2": {"Vzz_1e21_V_per_m2": -2.01, "asymmetry": 0.77, "isotope": "25Mg", "quadrupole_coupling_size_MHz": 9.67, "highest_NQR_line_MHz": 2.66}, "N": {"Vzz_1e21_V_per_m2": -1.35, "asymmetry": 0.49, "Vzz_axis": "along b", "isotope": "14N", "quadrupole_coupling_size_MHz": 0.669, "highest_NQR_line_MHz": 0.584}, "F1": {"Vzz_1e21_V_per_m2": -5.93, "asymmetry": 0.98}, "F2": {"Vzz_1e21_V_per_m2": 2.16, "asymmetry": 0.12}, "F3": {"Vzz_1e21_V_per_m2": -2.63, "asymmetry": 0.05}}}, "structure": {"cell": {"a": 12.768, "b": 3.092, "c": 5.915, "beta": 106.16}, "sites": [["Mg", "4i", 0.1694, 0, 0.1277], ["Mg", "4i", 0.4976, 0, 0.2349], ["N", "2a", 0, 0, 0], ["F", "2c", 0, 0, 0.5], ["F", "4i", 0.3259, 0, 0.1243], ["F", "4i", 0.3325, 0, 0.668]], "relaxed_in": "r²SCAN", "starting_structure": "a calculated one from the Alexandria database"}, "ground_state": {"method": "r²SCAN", "program": "dft", "energy_above_hull_meV_per_atom": 93, "magnetic_order": "none"}, "notes_on_the_results": {"notes": ["By Löwdin's projections, N's p orbital along the axis of Vzz holds 1.76 electrons, and the two across it 1.73 each on average. These counts move charge from anions to cations, so they compare only between sites with like neighbours, and to about 0.03 electron. In our tests an imbalance of under 0.2 electron followed the gradient poorly.", "Where the asymmetry is near 1, Vzz's sign and axis say little."]}, "run_times": {"this_property": ["r²SCAN single point with electric field gradients (10 atoms, 405 k-points): 8 s on 4 vCPUs (AMD EPYC).", "r²SCAN single point (10 atoms, 405 k-points): 19 s on 4 vCPUs (AMD EPYC).", "Together these used 1.8 vCPU-minutes."]}}